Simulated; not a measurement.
{"formula": "SrCaBiF2", "space_group": "I4mm", "property": "optical response and colour of a metal", "method": {"name": "r²SCAN", "program": "dft", "known_error": "In our tests on 21 metals, its reflectance near 633 nm missed the measured one by 4 percentage points in the median, but by 19 to 28 in copper, TiN and AuAl₂, and in an earlier test by 38 in VN."}, "notes": ["The spectrum is that of independent particles, without local fields or spin–orbit coupling. The free electrons' damping isn't calculated, but taken as 0.1 eV. The transitions between bands are smeared by 0.1 eV, and their lifetimes, which would smooth peaks and dips, are left out.", "The lowest plasmon is taken as the first energy at which ε₁ rises through zero with an ε₂ under 2, or under 5 if that zero is sharp. The strongest peak of energy loss can lie far higher."], "structure": {"cell": {"a": 3.958, "c": 14.033}, "sites": [["Sr", "2a", 0, 0, 0], ["Ca", "2a", 0, 0, 0.3068], ["Bi", "2a", 0, 0, 0.6572], ["F", "4b", 0, 0.5, 0.3952]], "relaxed_in": "r²SCAN", "starting_structure": "a calculated one from the Alexandria database"}, "values": {"unscreened_plasma_energy_of_free_electrons_eV": 4.61, "least_unscreened_plasma_energy_over_polarisations_eV": 0.06, "polarisation_of_plasmon_and_onset": "across c", "lowest_plasmon_eV": 2.61, "interband_onset_eV": null, "width_of_clear_window_above_plasmon_eV": 0.92, "reflectance_percent": {"450 nm": 7, "550 nm": 64, "633 nm": 67, "650 nm": 67}, "permittivity_at_633_nm": {"ε1": -0.83, "ε2": 0.31}, "dip_in_reflectance": {"wavelength_nm": 440, "reflectance_percent": 7}, "interband_ε2": {"0.5 eV": 0.69, "0.75 eV": 0.19, "1 eV": 0.07, "1.25 eV": 0.03, "1.5 eV": 0.02, "2 eV": 0.03, "3 eV": 0.23, "5 eV": 6.9}, "plasmonic_quality_−ε1/ε2_at_633_nm": 2.7, "colour_CIELAB": {"L*": 83, "a*": -14, "b*": 62, "C*": 63}, "sunlight_absorbed_by_an_opaque_piece_percent": 42, "daylight_through_a_10_nm_film_percent": 82, "width_of_hyperbolic_range_eV": 2.26, "absorption_of_a_small_sphere_in_water_um2_per_um3": {"400 to 700 nm": 39, "700 to 1350 nm": 2.1}, "mean_interband_ε2_from_800_to_2500_nm": 0.14}, "ground_state": {"method": "r²SCAN", "program": "dft", "energy_above_hull_meV_per_atom": 13, "magnetic_order": "none"}, "notes_on_the_results": {"notes": ["A reflectance is a flat surface's at normal incidence, and the colour is that of its mirror reflection in daylight. They and ε are means over polarisations. The film is free-standing, and the sunlight is AM1.5G. The sphere is far smaller than the wavelength, and a value for a range is a mean over photon energy. The dip is the lowest clear local minimum from 390 to 750 nm, and its place is only rough.", "The crystal is so anisotropic that the film is calculated from the whole tensor of ε, and not from its mean. The film's value is the daylight that passes through flat grains which are much wider than the wavelength, averaged over all their orientations, for unpolarised light that falls face on. A single crystal 10 nm thick would pass 64 to 93%, depending on its orientation. A film whose grains are far smaller than its thickness would pass 77%, by Bruggeman's effective medium. We haven't tested either model of the grains against a measured film, and grains of a size between them can give a value outside both.", "The free electrons' plasma energy is 4.61 eV (5.6 across c and 0.1 along c). The plasmon is given for light polarised across c, where the crystal conducts best. With the transitions between bands, the lowest plasmon lies at 2.61 eV, where that polarisation's ε₁ rises through zero and ε₂, with the free electrons' part, is 0.22. By axis, the lowest plasmons are: 2.61 eV across c and 7.50 eV (a zero at 5.25 eV is too damped) along c.", "Up to 8 eV, the mean ε₂ of the transitions between bands has a local peak of 14 at 4.6 eV. For light polarised across c, the ε₂ of the transitions between bands is already over 1 at 0.3 eV, the lowest energy that is looked at, so no onset is given. But it falls under 1 higher up. Counting only energies below 5 eV, it stays there longest from 0.51 eV, and that stretch ends at 3.53 eV. It stays under 1 from the plasmon up to 3.53 eV, which is a clear window of 0.92 eV.", "At 633 nm, by axis, ε is −4.2 + 0.46i across c and 6.0 + 0.02i along c. Depending on the polarisation, it reflects 92% across c and 18% along c, a contrast of 74 points.", "Between 0.5 and 5 eV, a small sphere of it in water absorbs with its most prominent peak at 2.04 eV, where its cross-section for each volume is 358 μm² per μm³ and ε is −3.5 + 0.41i for the polarisation that absorbs most. The sphere's plasmon needs ε₁ near −3.5 and a small ε₂.", "From 0.3 eV, the lowest energy that is looked at, to 2.56 eV the crystal is hyperbolic: ε₁ is negative for one polarisation and positive for another, and in both larger in size than ε₂. The loss matters least at 1.50 eV, where ε is −10 + 0.97i across c and 5.6 + 0.00i along c. Its upper end is set by the negative ε₁, and just beyond it ε is −0.19 + 0.23i across c."]}, "run_times": {"this_property": ["r²SCAN single point with independent-particle optics (5 atoms, 512 k-points, 67 bands, k·p interpolation between the k-points): 44 s on 4 vCPUs (AMD EPYC)."]}}